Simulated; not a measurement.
{"formula": "YMg2Au4Ga", "space_group": "R-3m", "property": "Bader charges", "method": {"name": "r²SCAN, with Bader's analysis of the density", "program": "our DFT code", "known_error": "In our tests on over 100 crystals, our DFT code's and VASP's mean charges of an element differed by 0.01 e in the median, and by about 0.3 e at most, in perchlorates, where our DFT code's match a calculation with all the electrons."}, "notes": ["Sites are numbered by element in the order of the structure's list, and are given only where an element's atoms differ by 0.05 e or more.", "A Bader charge is not an oxidation state: in a salt it's usually smaller, and in an alloy it also counts how the atoms share the space.", "Our own script averages the atoms' charges, and gives any maximum of the density on a bond between two like atoms of a non-metal or metalloid to those atoms.", "Electrons between the atoms, as in an electride, count as an atom's unless the density has a maximum there.", "The values leave out spin–orbit coupling."], "values": {"mean_charges_e": {"Y": 1.83, "Mg": 1.6, "Au": -1.37, "Ga": 0.47}, "charges_of_unlike_sites_e": {"Au1": -1.17, "Au2": -1.58}, "mean_basin_volumes_Å3": {"Y": 15.4, "Mg": 6.0, "Au": 27.8, "Ga": 14.3}}, "structure": {"cell": {"a": 4.553, "c": 25.538}, "sites": [["Y", "3a", 0, 0, 0], ["Mg", "6c", 0, 0, 0.2413], ["Au", "6c", 0, 0, 0.1263], ["Au", "6c", 0, 0, 0.393], ["Ga", "3b", 0, 0, 0.5]], "relaxed_in": "r²SCAN", "starting_structure": "a calculated one from the Alexandria database"}, "ground_state": {"method": "r²SCAN", "program": "our DFT code", "energy_above_hull_meV_per_atom": 99, "magnetic_order": "none"}, "run_times": {"this_property": ["Our DFT code, r²SCAN single point with Bader charges (8 atoms, 722 k-points): 24 s on 4 vCPUs (AMD EPYC)."]}}